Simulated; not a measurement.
{"formula": "MoF4", "space_group": "P1", "property": "piezoelectric response", "method": {"name": "r²SCAN+U+rVV10 (U = 2.7 eV on Mo), from the Berry phases and stresses of strained cells, the Born charges and the vibrations at Γ, at 0 K, with those charges from Berry phases, and with the electronic permittivity in HSE06, in its magnetic order", "program": "dft", "known_error": "In our tests of r²SCAN on three crystals like wurtzite, d₃₃ was 2 to 20% from the measured one, and a soft crystal's coefficients, or those whose electrons' and atoms' parts largely cancel, can be much further off; none of those tests was on a magnet."}, "notes": ["Perturbation theory here doesn't take r²SCAN with spin, so the electronic permittivity, on which k² and g rest in part, is HSE06's. In our tests HSE06's electronic permittivity was 5% below the measured one in MnO, and 7 to 25% below PBEsol+U's in four oxides.", "The coefficients are the independent ones of one domain, in Voigt's notation, with x along a and y in the plane of a and b. e is for a held strain, and d for a free crystal. Both change sign in the inverted crystal.", "The remaining notes are on the crystal's structure and ground state.", "r²SCAN+U+rVV10 can choose the wrong magnetic order, or give one to a crystal that really has none."], "caution": "Some of these results are doubtful; see the notes after them.", "values": {"largest_longitudinal_e_C_per_m2": 0.17, "largest_longitudinal_d_pC_per_N": null, "largest_shear_d_pC_per_N": null, "size_of_hydrostatic_d_pC_per_N": 4.2, "largest_longitudinal_g_mV_m_per_N": null, "largest_thickness_coupling_k2_percent": 2.5, "largest_shear_thickness_coupling_k2_percent": 2.0, "largest_clamped_film_e31f_C_per_m2": 0.14, "largest_harvesting_figure_GPa": 0.65, "e_C_per_m2": {"e11": 0.03, "e12": 0.02, "e13": -0.03, "e14": 0.0, "e15": -0.05, "e16": -0.02, "e21": -0.04, "e22": -0.01, "e23": 0.0, "e24": 0.01, "e25": 0.0, "e26": 0.03, "e31": 0.03, "e32": 0.05, "e33": -0.17, "e34": 0.01, "e35": -0.02, "e36": 0.0}, "d_pC_per_N": null}, "structure": {"cell": {"a": 4.915, "b": 5.225, "c": 5.574, "alpha": 117.47, "beta": 102.42, "gamma": 90.01}, "sites": [["Mo", "1a", 0, 0, 0], ["Mo", "1a", 0.4451, 0.5024, 0.0048], ["F", "1a", 0.1661, 0.6352, 0.7659], ["F", "1a", 0.1656, 0.136, 0.7656], ["F", "1a", 0.2741, 0.3773, 0.2508], ["F", "1a", 0.287, 0.8777, 0.251], ["F", "1a", 0.6153, 0.3559, 0.7105], ["F", "1a", 0.6915, 0.8492, 0.6977], ["F", "1a", 0.7554, 0.3244, 0.1664], ["F", "1a", 0.7676, 0.8293, 0.1669]], "relaxed_in": "r²SCAN+U+rVV10 (U = 2.7 eV on Mo)", "starting_structure": "a calculated one from the Materials Project"}, "ground_state": {"method": "r²SCAN+U+rVV10", "program": "dft", "energy_above_hull_meV_per_atom": 22, "magnetic_order": "antiferromagnetic"}, "notes_on_the_results": {"notes": ["Elastic constants, with the atoms free and no field: C₁₁ = 162, C₁₂ = 69.1, C₁₃ = 5.4, C₂₂ = 166, C₂₃ = 3.9, C₃₃ = 43.2, C₄₄ = 0.9, C₅₅ = 10.0 and C₆₆ = 79.7 GPa, among others.", "The longitudinal e is largest in size along (x, y, z) = (0.19, 0.00, 0.98), at −0.17 C/m². Of that, +0.10 comes from the electrons with the atoms held, and −0.27 from the atoms' shifts, to which the vibration at 685 cm⁻¹ (81% F and 19% Mo, by kinetic energy) gives −0.34.", "A plate's most nearly longitudinal thickness vibration has a coupling k² of up to 2.5%, with the plate's normal along (x, y, z) = (0.21, −0.03, 0.98). Along it, the static permittivity with the cell held is 3.2, and the stiffness against stretching is 40 GPa. A shear thickness vibration's k² is up to 2.0%, with the normal along (x, y, z) = (0.43, −0.19, 0.88). Its motion is along (x, y, z) = (−0.24, 0.16, 0.96), with an e of 0.15 C/m² in size and a stiffness at zero field of 32.7 GPa. The static permittivity along that normal is 4.0.", "In a film that its substrate holds in the plane, the transverse coefficient e₃₁,f, which is the charge on its faces for a stretch in the plane, is up to 0.14 C/m² in size, with the film's normal along (x, y, z) = (0.17, 0.00, 0.98). With that normal, e₃₁,f is +0.14 C/m² for a stretch along (x, y, z) = (0.77, −0.63, −0.14), against +0.03 for one across that. Of the +0.14, −0.05 comes from the electrons with the atoms held, and +0.19 from the atoms' shifts, to which the vibration at 668 cm⁻¹ (89% F and 11% Mo, by kinetic energy) gives +0.16. The harvesting figure e₃₁,f²/ε is up to 0.65 GPa, with the normal along (x, y, z) = (0.15, −0.01, 0.99), where the film's relative permittivity is 3.2.", "The strain coefficients d are too unsure to count one by one, since together they would change by more than a quarter with C₁₁, C₂₂, … C₆₆ each 1 GPa stiffer and the vibrations stiffer by their likely error. Most of that change comes from the elastic constants. So stiffened, the largest longitudinal d would be 4.9 pC/N, a plate's largest voltage coefficient g would be 158 mV m/N and the largest shear coefficient would be 5.7 pC/N. The hydrostatic coefficient, which is the polarisation that an equal pressure on all sides gives, is less sensitive, and is 4.2 pC/N in size.", "Those oversensitive figures came out as follows: the largest longitudinal d 10.6 pC/N, a plate's largest g 226.2 mV m/N and the largest shear coefficient 22.3 pC/N.", "The lowest vibration at Γ, at 27 cm⁻¹, is too near zero to tell whether the crystal would distort.", "The stiffness against its softest strain is too small, or too uncertain, to tell whether the structure is mechanically stable.", "A comparison in PBEsol, with a U of 4.38 eV on Mo, without dispersion forces, on the crystal relaxed again, gave no result. With the atoms free, the lowest eigenvalue of the elastic constants, which counts a shear's constant twice, is 0.0 GPa. That rests on the vibration at 138 cm⁻¹, a small error in which would change it greatly, so the calculation can't tell whether the crystal is mechanically stable. That relaxation, and any run in PBEsol with phonons or Berry phases, count in this record's times, but not in its values.", "The remaining notes are on the crystal's structure and ground state.", "The crystal's relaxation moved far from the starting structure.", "The crystal's structure is within 0.1 Å of space group Cm.", "Another structure of this formula, one built by analogy with a form of CrF₄, in space group C2/c, lies 8 meV per atom below the crystal.", "A U works against bonds between atoms of Mo or W, and favours moments in their place. In this crystal, atoms of Mo or W have moments, and their polyhedra share edges or faces. Not all such neighbours really bond. But if these do, their moments, their couplings and the gap may be false, and a form with shorter bonds may be more stable.", "The gap in r²SCAN+U+rVV10 may be too narrow, but a U on Mo or W can also open a gap in a crystal that is really a metal."]}, "run_times": {"this_property": ["r²SCAN+U+rVV10 finite-difference Γ-point phonons with their ground state (20 atoms, 75 k-points, spin-polarised): 28 min on 16 vCPUs (Intel Xeon).", "r²SCAN+U+rVV10 single point with Berry-phase polarisation, 74 runs (20 atoms, spin-polarised): from 14 s (75 k-points) to 75 s (108 k-points) on 16 vCPUs, summing to 51 min.", "HSE06 single point (20 atoms, 24 k-points, spin-polarised): 6.4 min on 16 vCPUs (Intel Xeon).", "HSE06 DFPT permittivity and Born charges with their ground state (20 atoms, 24 k-points, further k-points of its own for the field's response, spin-polarised): 11 min on 32 vCPUs (Intel Xeon).", "PBEsol+U single point, 4 runs (20 atoms, spin-polarised): from 11 s (18 k-points, light settings) to 20 s (40 k-points) on 4 vCPUs (AMD EPYC), summing to 59 s.", "PBEsol+U search for the lowest filling of the orbitals, 2 runs (20 atoms, 12 k-points, spin-polarised, light settings): 12 to 49 s each on 4 vCPUs (AMD EPYC).", "PBEsol+U relaxation, 3 runs (20 atoms, spin-polarised): from 14 s (40 k-points, 2 steps) to 44 s (40 k-points, 16 steps) on 16 vCPUs (AMD EPYC), summing to 86 s.", "PBEsol+U single point with band energies, 2 runs (20 atoms, 144 k-points, spin-polarised): 29 s (bands at 14 k-points) and 52 s (bands at 139 k-points) on 16 vCPUs (AMD EPYC).", "PBEsol+U DFPT Γ-point phonons, permittivity and Born charges with their ground state (20 atoms, 75 k-points, further k-points of its own for the field's response, spin-polarised): 8.8 min on 16 vCPUs (Intel Xeon).", "PBEsol+U single point with Berry-phase polarisation, 13 runs (20 atoms, 60 k-points, spin-polarised): 17 to 29 s each on 16 vCPUs (Intel Xeon), summing to 4.9 min.", "Together these used 34 vCPU-hours."]}}